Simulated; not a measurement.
{"formula": "Ca8PtAg2", "space_group": "Cm", "property": "electric field gradients and quadrupole couplings", "method": {"name": "r²SCAN", "program": "dft", "known_error": "These runs use's own PAW data, which differ from the ground state's."}, "notes": ["The gradients are for atoms at rest. Vzz is the tensor's principal value of largest size. A coupling is the size of eQVzz/h, for the isotope's tabulated quadrupole moment Q (Stone, IAEA, INDC(NDS)-0833, 2021). A site's number counts its element's sites in the structure's order.", "Spin–orbit coupling is left out, which can move the gradients at and beside Pt. In our tests it moved some heavy elements' by next to nothing, and Bi's in Bi₂Se₃ by over half.", "We haven't compared a gradient at Pt with measurement, so the known error doesn't cover it."], "caution": "Some of these results are doubtful; see the notes after them.", "values": {"sites": {"Ca1": {"Vzz_1e21_V_per_m2": -1.04, "asymmetry": 0.11, "isotope": "43Ca", "quadrupole_coupling_size_MHz": 1.03, "highest_NQR_line_MHz": 0.22}, "Ca2": {"Vzz_1e21_V_per_m2": 1.88, "asymmetry": 0.9, "isotope": "43Ca", "quadrupole_coupling_size_MHz": 1.85, "highest_NQR_line_MHz": 0.362}, "Ca3": {"Vzz_1e21_V_per_m2": -2.68, "asymmetry": 0.06, "isotope": "43Ca", "quadrupole_coupling_size_MHz": 2.65, "highest_NQR_line_MHz": 0.567}, "Ca4": {"Vzz_1e21_V_per_m2": 1.1, "asymmetry": 0.7, "isotope": "43Ca", "quadrupole_coupling_size_MHz": 1.08, "highest_NQR_line_MHz": 0.22}, "Ca5": {"Vzz_1e21_V_per_m2": -3.15, "asymmetry": 0.9, "isotope": "43Ca", "quadrupole_coupling_size_MHz": 3.11, "highest_NQR_line_MHz": 0.608}, "Pt": {"Vzz_1e21_V_per_m2": 5.3, "asymmetry": 0.03, "Vzz_axis": "towards a neighbouring Ca"}, "Ag": {"Vzz_1e21_V_per_m2": -6.28, "asymmetry": 0.93}}}, "structure": {"cell": {"a": 8.725, "b": 13.84, "c": 6.622, "beta": 115.14}, "sites": [["Ca", "2a", 0, 0, 0], ["Ca", "2a", 0.3211, 0, 0.6281], ["Ca", "4b", 0.1439, 0.3105, 0.7903], ["Ca", "4b", 0.3795, 0.3749, 0.4052], ["Ca", "4b", 0.4402, 0.1302, 0.1656], ["Pt", "2a", 0.6557, 0, 0.0289], ["Ag", "4b", 0.1906, 0.19, 0.3581]], "relaxed_in": "r²SCAN", "starting_structure": "a calculated one from the Alexandria database"}, "ground_state": {"method": "r²SCAN", "program": "dft", "energy_above_hull_meV_per_atom": 71, "magnetic_order": "none"}, "notes_on_the_results": {"notes": ["By Löwdin's projections in the DFT code, Pt's d orbitals hold 9.21 electrons, and dxy + dx²−y² − (dxz + dyz)/2 − dz² is 0.00, with z along the axis of Vzz. These counts move charge from anions to cations, so they compare only between sites with like neighbours, and to about 0.03 electron. A positive imbalance makes Vzz more positive, but uneven p orbitals, which aren't counted, often outweigh it.", "The gradient at Pt is what is left of large parts that cancel.", "At Ca1, Ca2, Ca3, Ca4, Ca5 and Ag, a coarser mesh of k-points may change the gradient by up to a quarter, or by 0.04 × 10²¹ V/m² where it is small.", "Where the asymmetry is near 1, Vzz's sign and axis say little."]}, "run_times": {"this_property": ["r²SCAN single point with electric field gradients (11 atoms, 528 k-points): 96 s on 4 vCPUs (AMD EPYC).", "r²SCAN single point with electric field gradients on a coarser k-mesh as a check (11 atoms, 240 k-points): 87 s on 4 vCPUs (Intel Xeon).", "r²SCAN single point (11 atoms, 240 k-points): 26 s on 16 vCPUs (AMD EPYC).", "Together these used 19 vCPU-minutes."]}}